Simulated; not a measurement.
{"formula": "VFeSi", "space_group": "Pnma", "property": "orbital make-up of the electronic states", "method": {"name": "r²SCAN, with Löwdin's projections of the states", "program": "our DFT code", "known_error": "In our tests on 61 crystals, our DFT code and VASP agreed within 0.05 eV on a centre and 1 point on a share nine times in ten, but another choice of orbitals often changes a share by 10 to 60% of itself, and typically moves a centre by 0.1 eV, or by 0.3 for an early metal's d and 0.7 for a metal's p."}, "notes": ["Our DFT code projects the states on free atoms' orbitals, made orthogonal by Löwdin's method, and our own script averages over energy, so counts and shares are approximate.", "A shell's centre is the mean energy of the middle 80% of its filled states, over all its element's atoms, and its marks are the means around their 10% and 90% points. Its count includes its share of the bonds, so a formally empty shell has one too.", "Energies are from the Fermi level, and states are counted down to −12 eV, or −17 for V 3d and Si 3p. A shell may have gaps between its marks, so its centre is a mean and needn't be a level. Weight in a distant band can pull a mark far out, and the centre too.", "Densities of states are of both spins, and are converged to about 5%, except beside narrow peaks and in dips. Those at the Fermi level are averaged over about 0.1 eV, so beside a steep edge they take in its tail.", "The rest of the states lies in shells that aren't named, such as most elements' outer s, or in no orbital, as between the atoms. Most metals' empty p shells aren't projected on, so their neighbours' counts and shares take in part of that weight.", "The remaining notes are on the crystal's structure and ground state.", "r²SCAN puts the magnetic metals Cr, Fe and Co too low in energy beside many of their compounds, so one that has been made can seem unstable, most of all where that element is among its competing phases.", "r²SCAN can give a metal moments that are too large, or that the real one lacks, and can choose the wrong order."], "caution": "The crystal's structure or ground state is in some doubt; see the notes after the results.", "values": {"filled_shells": {"V 3d": {"electrons_per_atom": 4.1, "centre_eV": -2.01, "lower_mark_eV": -4.9, "upper_mark_eV": -0.4}, "Fe 3d": {"electrons_per_atom": 6.9, "centre_eV": -2.81, "lower_mark_eV": -4.9, "upper_mark_eV": -1.0}, "Si 3p": {"electrons_per_atom": 3.1, "centre_eV": -4.12, "lower_mark_eV": -6.4, "upper_mark_eV": -1.8}}, "states_at_the_fermi_level_per_eV_per_atom": 0.52, "mean_states_per_eV_per_atom_in_ranges_from_the_fermi_level": {"−1.5 to 0 eV": 0.71, "−0.3 to 0 eV": 0.57, "0 to 0.3 eV": 0.53, "0 to 1.5 eV": 0.98}, "shares_at_the_fermi_level_percent": {"V 3d": 56, "Fe 3d": 34, "Si 3p": 5, "the rest": 5}, "states_at_the_fermi_level_per_eV_per_atom_of_its_element": {"V 3d": 0.87, "Fe 3d": 0.53, "Si 3p": 0.082}}, "structure": {"cell": {"a": 6.211, "b": 3.251, "c": 7.362}, "sites": [["V", "4c", 0.039, 0.25, 0.1576], ["Fe", "4c", 0.1359, 0.25, 0.5639], ["Si", "4c", 0.2617, 0.25, 0.8612]], "relaxed_in": "r²SCAN", "starting_structure": "a calculated one from the Open Quantum Materials Database"}, "ground_state": {"method": "r²SCAN", "program": "our DFT code", "energy_above_hull_meV_per_atom": 18, "magnetic_order": "antiferromagnetic"}, "notes_on_the_results": {"notes": ["Within 1.5 eV of the Fermi level the density of states, per eV and atom and averaged over about 0.1 eV, is highest (1.71) at the upper end of that range. Within 1.5 eV of the Fermi level it is lowest (0.52) at +0.05 eV.", "The remaining notes are on the crystal's structure and ground state.", "The crystal's relaxation moved far from the starting structure.", "In its magnetic order, a distortion strains the crystal by up to 0.3% and shifts atoms by up to 0.02 Å, which is averaged out in the structure that is given."]}, "run_times": {"this_property": ["Our DFT code, r²SCAN single point with density of states (24 atoms, 176 k-points, 980-point k-mesh for the density of states, spin-polarised): 3.2 min on 16 vCPUs (Intel Xeon)."]}}